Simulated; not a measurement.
{"formula": "Dy(IO3)3", "space_group": "P2_1/c", "property": "point defect", "of": {"defect": "S on O's site", "site": ["O", "4e", 0.3664, 0.6633, 0.0474]}, "method": {"name": "HSE06 supercell at one k-point, with the atoms held where r²SCAN left them after a search in PBEsol, and corrected for its size", "program": "VASP 6.6.1, with our DFT code for the band gap and the permittivities, and pydefect 0.10.1 for the correction"}, "notes": ["No charge more positive than +4 was calculated, though it may reach one, so a level may be missing. An electron that might trap itself beside it wasn't sought. Only the nearest neighbours are listed, so longer bonds may be left out.", "The remaining notes are on the crystal's structure and ground state.", "Dy is calculated as trivalent, with its 4f electrons held in the core, so their moment and levels are left out. Its PAW file is pslibrary's, regenerated with an added f projector that was set by agreement with VASP.", "The gap in r²SCAN is usually too narrow, but the 4f levels that are left out, above all Pr's and Tb's, can really lie inside a wide gap, and make the real one narrower still.", "The ground state's values with spin–orbit coupling are our DFT code's without it, plus the changes that VASP finds in r²SCAN, since our DFT code can't add it with our PAW files that hold 4f electrons in the core."], "caution": "Some of these results are doubtful; see the notes after them.", "structure": {"cell": {"a": 7.072, "b": 8.544, "c": 13.354, "beta": 99.3}, "sites": [["Dy", "4e", 0.17, 0.2426, 0.1452], ["I", "4e", 0.1641, 0.704, 0.1107], ["I", "4e", 0.2683, 0.025, 0.8894], ["I", "4e", 0.3298, 0.5448, 0.8558], ["O", "4e", 0.0206, 0.5268, 0.3893], ["O", "4e", 0.0313, 0.167, 0.4915], ["O", "4e", 0.1503, 0.6971, 0.8233], ["O", "4e", 0.1489, 0.5236, 0.1807], ["O", "4e", 0.2217, 0.2119, 0.8234], ["O", "4e", 0.3221, 0.0847, 0.0201], ["O", "4e", 0.3369, 0.0307, 0.2296], ["O", "4e", 0.3664, 0.6633, 0.0474], ["O", "4e", 0.4675, 0.1716, 0.6399]], "relaxed_in": "r²SCAN", "starting_structure": "a calculated one from the Materials Project"}, "values": {"host_band_gap_eV": 4.9, "stable_charges": null, "transition_levels": [{"charges": "+4/+3", "above_valence_band_eV": 1.46, "below_conduction_band_eV": 3.45}, {"charges": "+3/+2", "above_valence_band_eV": 1.47, "below_conduction_band_eV": 3.44}, {"charges": "+2/0", "above_valence_band_eV": 1.63, "below_conduction_band_eV": 3.27}, {"charges": "0/-2", "above_valence_band_eV": null, "below_conduction_band_eV": null}]}, "ground_state": {"method": "r²SCAN", "program": "our DFT code", "energy_above_hull_meV_per_atom": 0, "magnetic_order_without_4f_moments": "none"}, "notes_on_the_results": {"notes": ["Charges from +4 to −2 were calculated, in a supercell of 104 atoms whose images lie 11.1 Å apart. There, at one mean-value k-point, away from Γ, VASP relaxed 25 defect structures with PBEsol, and then, with r²SCAN, the best at each charge that the defect held. A relaxation stops, often at its first step in the second functional, once it is predicted to gain under 4 meV more in the first or 8 meV in the second, and that gain is counted. One that runs out of steps may have up to 50 meV left. The size correction (after Kumagai and Oba) uses a static permittivity of 8.3 to 9.8 by axis. Of three sites it is on the one that is lowest at a charge of 0, by 0.61 and 0.95 eV in PBEsol. Its other charges were started only there, and on another site its levels may differ. Of the nine sites that O has, only three were calculated.", "VASP then ran HSE06 on eight of the defect's structures and on the perfect cell, with the atoms held. Those are the states that were stable in r²SCAN or might become so, and the hybrid hasn't tested any other charge. The valence-band top is the perfect cell's highest level, moved by r²SCAN's step from its k-point to the true top, and the gap of 4.9 eV is HSE06's by our DFT code. These values leave out spin–orbit coupling, which narrows the ground state's gap by 0.05 eV. The 4f electrons of Dy are held in the core, so any band edge, level or trapping that they would bring is left out.", "The study in r²SCAN has these doubts. At a charge of −2, but for the move of the conduction-band bottom to HSE06's, electrons are bound hardly more deeply than in the perfect crystal, if at all, and may lie on the host. So that charge isn't counted. Whether a charge more negative than 0 is stable isn't known, since that turns on an energy that this method can't give. The hybrid ran only on its structures, so a level beside a charge of −2 isn't settled here either.", "As the Fermi level rises through the gap, the defect's charge seems to go from +4 to +3, then +2, then 0, then −2. (+4/+3) lies 1.46 eV above the valence-band top and 3.45 eV below the conduction-band bottom. (+3/+2) lies 1.47 eV above the valence-band top and 3.44 eV below the conduction-band bottom. (+2/0) lies 1.63 eV above the valence-band top and 3.27 eV below the conduction-band bottom. It takes more than one electron at once (negative U), and there the charge +1 lies 0.79 eV higher. (0/−2) isn't settled, and came out 3.37 eV above the valence-band top and 1.53 eV below the conduction-band bottom. It takes more than one electron at once (negative U), and there the charge −1 lies 0.73 eV higher.", "Counting from the valence-band top, the study from r²SCAN's energies, in the same gap, has (+4/+2) at 1.36 eV; (+2/0) at 1.57 eV; (0/−2) at 3.26 eV. Not all of that study's levels are settled.", "At a charge of 0, it has 1 I at 2.27 Å, where O had 1 I at 1.81 Å, and lies 0.5 Å off the site. At a charge of −2, it has 4 I at 2.72 to 3.05 Å and 5 O at 3.03 to 3.25 Å, where O had 3 I at 1.81 to 2.92 Å and 4 O at 2.78 to 3.31 Å, and lies 0.5 Å off the site, and 2 O atoms have moved 0.9 Å off their sites. At a charge of +2, it has 1 O at 1.57 Å, where O had 1 I at 1.81 Å (of which 1 I is now 2.56 Å away), and lies 0.7 Å off the site, and one O atom has moved 1.3 Å towards the defect's site. At a charge of +3, with one unpaired electron and 58% of the atoms' spin on one S and one O, it has 2 O at 1.50 to 1.54 Å, where O had 1 I at 1.81 Å (of which 1 I is now 2.79 Å away), and lies 0.9 Å off the site, and one O atom has moved 1.5 Å towards the defect's site. At a charge of +4, it has 2 O at 1.47 to 1.50 Å, where O had 1 I at 1.81 Å (of which 1 I is now 2.64 Å away), and lies 1.0 Å off the site, and 2 O atoms have moved 1.0 to 1.3 Å towards the defect's site.", "At a charge of +4, HSE06 leaves a force of 1.2 eV/Å, net of any in the perfect cell, on an atom, so that state might gain up to some tenths of an eV by relaxing.", "The charge +3 is stable by only 0.01 eV, which is within this method's error, so it may not be stable at all. HSE06 often makes so wide a gap too narrow, by a few tenths of an eV or, in the widest, by over 2 eV, so levels may lie further from one edge or both than is given, and one just inside the true gap may be missed.", "Another form of this crystal is 5 meV per atom lower, so this one may be unstable to a distortion that this supercell can't hold."], "on_the_method": {"known_error": "This sort of defect wasn't checked systematically, but donors' levels deeper than 0.1 eV were 0.3 eV from measured ones on average, and anion vacancies' 0.5 eV."}}, "run_times": {"this_property": ["Our DFT code, r²SCAN single point (52 atoms, 18 k-points): 11 s on 16 vCPUs (AMD EPYC).", "Our DFT code, HSE06 single point with band energies (52 atoms, 12 k-points, bands at 3 k-points): 6.0 min on 32 vCPUs (AMD EPYC).", "Our DFT code, r²SCAN single point with band energies (52 atoms, 24 k-points, bands at 4 k-points): 29 s on 16 vCPUs (AMD EPYC).", "Our DFT code, r²SCAN DFPT Γ-point phonons, permittivity and Born charges with their ground state (52 atoms, 18 k-points, 32-point k-mesh for the field's response in a reduced basis): 1.8 h on 16 vCPUs (AMD EPYC).", "pydefect, finite-size charge corrections, 40 runs: 1 to 5 s each on 4 vCPUs, summing to 96 s.", "Its runs, timed or not, include those on the perfect crystal, and the semilocal search for the defect's structures."]}}